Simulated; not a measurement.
{"formula": "Na2NiRh2S6", "space_group": "C2/m", "property": "spin–orbit splittings at the band edges", "method": {"name": "r²SCAN with spin–orbit coupling", "program": "dft", "known_error": "In our tests on 11 semiconductors with no atom heavier than tellurium, r²SCAN's split-off energies were typically 5% under the measured ones (in Carrier and Wei, arXiv:cond-mat/0403409), while its gaps are usually too narrow, and its spin splittings have had only one test against measurement (Sakano et al., arXiv:1205.3005)."}, "notes": ["The bands, and so the gap, were made self-consistent with spin–orbit coupling, with no atom moved.", "The crystal has an inversion, which with time reversal keeps every level twofold, so no band's spins are split.", "Coordinates of k are in the reciprocal axes of the conventional cell."], "structure": {"cell": {"a": 6.077, "b": 10.516, "c": 6.757, "beta": 107.69}, "sites": [["Na", "4g", 0, 0.1676, 0], ["Ni", "2c", 0, 0, 0.5], ["Rh", "4h", 0, 0.3324, 0.5], ["S", "4i", 0.259, 0, 0.3144], ["S", "8j", 0.2242, 0.1617, 0.6847]], "relaxed_in": "r²SCAN", "starting_structure": "a calculated one from the Alexandria database"}, "values": {"r²SCAN_gap_without_the_coupling_eV": 0.72, "r²SCAN_gap_with_the_coupling_eV": 0.71, "valence_top_at": "zone-boundary point k = (0, 1, 0)", "conduction_bottom_at": "near k = (0.24, 0.79, 0.25)", "valence_spin_splitting_meV": 0, "valence_spin_splitting_coefficient_α_eV_Å": 0, "conduction_spin_splitting_meV": 0, "conduction_spin_splitting_coefficient_α_eV_Å": 0}, "ground_state": {"method": "r²SCAN", "program": "dft", "energy_above_hull_meV_per_atom": 28, "magnetic_order": "none"}, "notes_on_the_results": {"notes": ["Without the coupling, neither edge is a threefold level that lies clear of the other bands, so no split-off energy is given.", "The remaining notes are on the crystal's structure and ground state.", "At its size, the gap in r²SCAN is typically 20 to 40% too narrow, by our tests, and can be under half the real one."]}, "run_times": {"this_property": ["r²SCAN+SOC single point with band energies (11 atoms, 84 k-points, with a search for the band edges over many further k-points): 18 s on 16 vCPUs (Intel Xeon)."]}}